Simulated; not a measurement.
{"formula": "Pd2Pt9Cu", "space_group": "P4/mmm", "property": "plasma frequency and Fermi velocity", "method": {"name": "r²SCAN", "program": "The DFT code and BoltzTraP2 26.3.1", "known_error": "In our tests on 28 metals, its plasma frequencies missed the measured ones by 13% in the median and were mostly too high, most of all in the magnets Fe and FeSn, at 1.7 and 2.6 times the measured."}, "notes": ["BoltzTraP2 interpolated the bands from 13536 irreducible k-points. The sums over the Fermi surface are at 300 K, without spin–orbit coupling. The plasma frequency is Drude's, unscreened. All electrons are taken to have one mean free path λ, which isn't calculated. Correlations that make electrons heavier are left out.", "These are the figures of the magnetic order that is given, and can change much with that order."], "caution": "The crystal's structure or ground state is in some doubt; see the notes after the results.", "structure": {"cell": {"a": 3.896, "c": 11.787}, "sites": [["Pd", "2g", 0, 0, 0.3316], ["Pt", "1c", 0.5, 0.5, 0], ["Pt", "2e", 0, 0.5, 0.5], ["Pt", "2h", 0.5, 0.5, 0.3299], ["Pt", "4i", 0, 0.5, 0.161], ["Cu", "1a", 0, 0, 0]], "relaxed_in": "r²SCAN", "starting_structure": "a calculated one from the Alexandria database"}, "values": {"plasma_frequency_eV": 5.7, "rms_fermi_velocity_1e5_m_per_s": 3.61, "resistivity_times_mean_free_path_1e-16_ohm_m2": 6.7, "lowest_plasma_frequency_eV": 5.19, "highest_plasma_frequency_eV": 5.94, "resistivity_times_mean_free_path_along_best_axis_1e-16_ohm_m2": 6.19, "resistivity_times_mean_free_path_along_worst_axis_1e-16_ohm_m2": 7.99, "spin_polarisation_of_current_percent": 2}, "ground_state": {"method": "r²SCAN", "program": "dft", "energy_above_hull_meV_per_atom": 4, "magnetic_order": "ferromagnetic", "kind_of_order_is_decided_in_this_method": false}, "notes_on_the_results": {"notes": ["The plasma frequency is 5.94 eV in the ab plane and 5.19 along c, with a root mean square of 5.70.", "The resistivity times λ is 6.19 × 10⁻¹⁶ Ω m² in the ab plane and 7.99 along c, with a harmonic mean of 6.70.", "The mean plasma frequency is 4.07 eV for the majority spin and 3.98 eV for the minority spin, which add in squares. In these sums the two spins have 0.61 and 0.81 states per eV and atom, with root-mean-square velocities of 3.95 and 3.34 × 10⁵ m/s. With one relaxation time, the current's spin polarisation is 2%, in favour of the majority spin.", "The remaining notes are on the crystal's structure and ground state.", "The magnetic order is undecided, since the lowest states are too close to rank with confidence. DFT often gives a metal weak moments that the real one lacks, so this one's may not be real.", "The moments vanish in a run with spin–orbit coupling, so the magnetic order that is given may exist only without it."]}, "run_times": {"this_property": ["r²SCAN single point with band energies, 68 runs (12 atoms, 486 k-points, spin-polarised): from 23 s (bands at 56 k-points) to 67 s (bands at 366 k-points) on 16 vCPUs (AMD EPYC), summing to 56 min.", "BoltzTraP2, band interpolation and Boltzmann transport, 5 runs (12 atoms): from 12 s (30 bands, 56 irreducible k-points) to 65 s (31 bands, 1,836 irreducible k-points) on 4 vCPUs (AMD EPYC), summing to 2.3 min.", "BoltzTraP2, band interpolation and Boltzmann transport, 2 runs (12 atoms, 32 bands): 2.6 min (5,000 irreducible k-points) and 19 min (13,536 irreducible k-points) on 32 vCPUs.", "Together these used 26 vCPU-hours."]}}